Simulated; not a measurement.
{"guest": "F", "face": "γ-TiAl(110)", "about": "F in place of Ti, from the face inwards. That bears on whether it gathers at the face of a growing film of TiAl, or is buried in it. The face was cut from the crystal with a = 2.81, c = 4.06 Å, with Al outermost. Its indices are those of the usual four-atom cell, whose a is √2 times that one. In r²SCAN+rVV10 a thinner clean slab has a lower magnetic state, which isn't used.", "method": "Plane-wave PAW DFT in VASP 6.6.1, with its usual datasets at 450 eV. rev-vdW-DF2 made the structures, from the proposals of the learned potential PET-MAD. RPBE, BEEF-vdW and r²SCAN+rVV10 are single points on those, with all lengths scaled to each one's own lattice. The face is an ideal one, in a small cell with no other defect, and energies are electronic unless they say otherwise. The slab is Al30Ti24, 11.2 Å thick with its lowest 18 atoms held, in a cell of 0.68 nm² by 24.7 Å. Its k-mesh is 3×3 for structures and 4×4 shifted for energies, which are extrapolated from a Gaussian smearing of 0.2 eV, and have a dipole correction. The slab's runs have no spin, and each state was tested for a magnet from one start in rev-vdW-DF2. Against rev-vdW-DF2's, lengths are +1.2% in RPBE, +0.4% in BEEF-vdW, +0.0% in r²SCAN+rVV10. The guest is counted from HF less ½ H2, in the gas, and the atom that it replaces from solid Ti, which needn't be in equilibrium with this compound.", "search": "One Ti atom was replaced in each of 2 of its planes. At each site, PET-MAD relaxed 32 starts up to 1.5 Å off the site, and DFT the lowest one or two that stayed within 2.4 Å of it and left the other atoms on theirs. Any structure in which whole planes of the film had slid was set aside, even if lower, since these values are for the unfaulted film. The guest may be lower between the atoms, on top of the face, or where a neighbour has filled the site, none of which is sought here, and nor is any barrier.", "known_errors": ["Our check against measurements, mostly quoted ones, had only lone atoms in pure metals, with no halogen and only two on a lattice site. It added the interstitials' zero-point energies. For the deepest H's energy against the enthalpy of solution in the bulk, in 14 cases (H), rev-vdW-DF2 was off by a mean 0.11 eV (24% of their mean size), and by 21% in the changes between them, which met our mark. The first figure is 42% in RPBE, 52% in BEEF-vdW and 23% in r²SCAN+rVV10. For the face's state against the deepest, beside the enthalpy of segregation, in 15 cases (C, S, Si and H), rev-vdW-DF2 was off by a mean 0.29 eV (23% of their mean size), and by 56% in the changes between them, which missed our mark. The first figure is 25% in RPBE, 25% in BEEF-vdW and 30% in r²SCAN+rVV10. Those on a lattice site were off by 0.70 eV (50%) and 0.75 eV (79%), against measurements that we had marked beforehand as weak.", "In random samples, the differences between a case's states and tops moved by a mean 0.01 eV (1% of their mean size) and at most 0.10 eV, in 174 cases, with two more k-points each way in rev-vdW-DF2. Lone atoms' formation energies then moved by a mean 0.01 eV (1% of their mean size) and at most 0.14 eV, in 171 cases. The Bader charges' grid wasn't tested.", "Our DFT code, a second code with its own datasets, differed on the energies between states and tops by a mean 0.02 eV (1% of their mean size) and at most 0.14 eV, in 122 cases, and in r²SCAN+rVV10 by a mean 0.02 eV (1% of their mean size) and at most 0.15 eV, in 122 cases. It didn't repeat the formation energies.", "On lattice sites, a larger slab moved those differences in rev-vdW-DF2 by a mean 0.11 eV (13% of their mean size) and at most 0.53 eV, in 18 cases, and the formation energies by a mean 0.09 eV (5% of their mean size) and at most 0.59 eV, in 20 cases.", "Between the atoms, a larger slab moved those differences in rev-vdW-DF2 by a mean 0.08 eV (4% of their mean size) and at most 0.37 eV, in 9 cases, and the formation energies by a mean 0.05 eV (4% of their mean size) and at most 0.20 eV, in 9 cases.", "With three times the starts, on the same potential, 1 of 119 states and 1 of 15 tops were new or over 0.05 eV lower."], "sites": [{"site_under_the_outermost_atoms_Å": 1.3, "the_guest_lies": "beside or over the vacancy, rather than in it", "formation_energy_eV": {"rev-vdW-DF2": 0.12, "RPBE": 0.49, "BEEF-vdW": 0.25, "r²SCAN+rVV10": 0.33, "range": "0.37 eV, 124% of their mean size", "signs": "agree"}, "energy_over_that_at_4.2_Å_eV": {"rev-vdW-DF2": -1.36, "RPBE": -1.36, "BEEF-vdW": -1.45, "r²SCAN+rVV10": -1.31, "range": "0.14 eV, 10% of their mean size", "signs": "agree"}, "in_rev-vdW-DF2": {"move_off_the_site_Å": 2.22, "height_over_the_clean_face's_outermost_atoms_Å": 0.31, "nearest_neighbours_Å": {"Al": [1.84], "Ti": [2.08]}, "bader_charge_e": -0.91, "largest_move_of_a_film_atom_Å": 0.49, "it_and_its_neighbours_Å": "F 0.00 0.00 0.31; Al 1.69 0.69 0.12; Ti 0.02 -1.37 -1.25"}}, {"site_under_the_outermost_atoms_Å": 4.2, "the_guest_lies": "beside or over the vacancy, rather than in it", "formation_energy_eV": {"rev-vdW-DF2": 1.48, "RPBE": 1.85, "BEEF-vdW": 1.7, "r²SCAN+rVV10": 1.64, "range": "0.37 eV, 22% of their mean size", "signs": "agree"}, "in_rev-vdW-DF2": {"move_off_the_site_Å": 1.07, "height_over_the_clean_face's_outermost_atoms_Å": -3.47, "nearest_neighbours_Å": {"Al": [1.94], "Ti": [2.18, 2.21]}, "bader_charge_e": -0.95, "largest_move_of_a_film_atom_Å": 0.14, "it_and_its_neighbours_Å": "F 0.00 0.00 -3.47; Al -1.78 0.22 -2.73; Ti 0.72 -0.40 -1.45; Ti -0.18 2.10 -4.14"}}], "doubts": ["Some of these results are doubtful; see the notes after them."], "notes_on_the_results": {"doubts": ["The state at 1.3 Å isn't the lowest that was found. A structure with one of the film's atoms moved by over 1.5 Å lies 0.56 eV lower, in rev-vdW-DF2 on the structures' mesh, and such structures weren't sought for themselves."]}, "run_times": ["rev-vdW-DF2 single points on a crystal at several volumes in VASP, 2 runs (2 atoms): 267 to 539 s each on 16 vCPUs (AMD EPYC, Intel Xeon).", "RPBE single points on a crystal at several volumes in VASP, 2 runs (2 atoms): 44 to 63 s each on 16 vCPUs (AMD EPYC).", "BEEF-vdW single points on a crystal at several volumes in VASP, 2 runs (2 atoms): 256 to 542 s each on 16 vCPUs (AMD EPYC, Intel Xeon).", "r²SCAN+rVV10 single points on a crystal at several volumes in VASP, 2 runs (2 atoms): 143 to 160 s each on 16 vCPUs (AMD EPYC).", "a search with the learned potential PET-MAD, 3 runs (54 atoms): 42 to 68 s each on 16 vCPUs (AMD EPYC).", "rev-vdW-DF2 relaxation of a slab in VASP, with the learned potential PET-MAD choosing the steps, 7 runs (54 atoms): 468 to 1,744 s each on 16 vCPUs (AMD EPYC, Intel Xeon).", "rev-vdW-DF2 single point on a slab in VASP, with Bader's charges by critic2, 4 runs (54 atoms): 415 to 651 s each on 16 vCPUs (AMD EPYC, Intel Xeon).", "RPBE, BEEF-vdW and r²SCAN+rVV10 single points on a slab in VASP, 3 runs (54 atoms): 2,292 to 3,375 s each on 16 vCPUs (AMD EPYC, Intel Xeon).", "rev-vdW-DF2 test for spin in VASP, 3 runs (54 atoms): 1,442 to 7,237 s each on 16 vCPUs (AMD EPYC).", "rev-vdW-DF2 relaxation of a molecule, and its single points in four functionals, in VASP, 2 runs (2 atoms): 132 to 278 s each on 16 vCPUs (AMD EPYC, Intel Xeon)."]}